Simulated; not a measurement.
{"film": "amorphous In–Ga–Zn oxide (In:Ga:Zn = 1:1:4)", "defect": "one added H", "method": "Plane-wave PAW DFT in VASP 6.6.1, with the potentials In_d, Ga_d_GW, Zn, O and H, at 450 eV, in a periodic amorphous cell of about 72 metal atoms, made self-consistent at the one k-point (¼, ¼, ¼). Each run begins with a rough one in PBEsol, which in a charged cell gives a BRMIX warning, as it starts from neutral atoms. Every run is a single point at a structure that r²SCAN relaxed in our DFT code, in a cell that a learned potential had quenched. A defect's structure is a minimum from a search about one site. It needn't be the lowest there, nor its charge the stable one. The cell has one defect for about 100 O, and a uniform background cancels any charge. Its O are matched to the perfect film's by the least movement, which also names any vacant site, and a distance from the defect is from the nearest of that site and its H. r²SCAN and LAK are meta-GGAs, and HSE06 is a screened hybrid. A shift is a core electron's binding energy, as XPS sees it, less its element's mean in the perfect cell. An initial-state shift has no hole, and is that of the depth of r²SCAN's 1s level, for the metals too. A shift with the hole comes from the cost in total energy of taking an electron from one atom's O 1s, In 3d, Ga 2p or Zn 2p shell and out of the cell, while the valence electrons relax, without spin, and the atoms and the other core electrons are held. That cost less the 1s level's depth is set against its mean over eight O, or two atoms of that metal, drawn at random from the perfect cell, and the difference is added to the initial-state shift. A defect's cell is aligned with the perfect one on the levels of the half of the atoms that lie furthest from the defect. The atoms described are any hydroxyl's O, the nearest metal to any H on metal and, where electrons are trapped, the nearby metal or pair of metals whose spheres gain most s electrons in r²SCAN. Beside an H, those must also match the metals that hold the electrons in our DFT code. If that leaves no O or no metal, the most changed one is added, which is that within 4 Å whose 1s level the defect moves most, up or down. In, Ga and Zn count as bonded to O within 2.65, 2.35 and 2.5 Å, and to H within 2.45, 2.2 and 2.25, and H to O within 1.3.", "film's_making": "The film is modelled by 6 cubic, periodic and stoichiometric cells of 156 atoms, with no surface and no hydrogen of their own. A learned potential cooled each from a melt, at 10 K/ps from 1,900 to 700 K, at no pressure. 2 more of this film's cells were dropped for beginning to crystallise. r²SCAN relaxed the cells to zero pressure, though a cube keeps a shear stress of about 1 GPa, and aged them: it put a vacancy (neutral, and +2) or a proton at each O, or a hydride beside each metal atom, relaxed, undid that and relaxed again, and kept any form that was over 0.04 eV lower with no O–O or metal–metal bond. A wider search can still find lower ones. A sputtered or ALD film isn't made so, and its structure may differ.", "known_errors": "An initial-state shift can have the wrong sign beside a defect: in our first 450 or so defects, r²SCAN's hole added 0.4 to 1.0 eV at a hydroxyl, and took 0.3 to 1.0 eV from a metal with trapped electrons, 0.2 ± 0.1 from a hydride's metal and 0.1 ± 0.2 from an O beside a vacancy. Beside a charged defect that was alone, with no free carriers, the shifts would be roughly 0.2 eV higher for each positive charge and lower for each negative one, which can be 100% of them, and that isn't added. The few drawn atoms leave the zero of the shifts with a hole unsure by about 0.04 eV, or 8% of a shift of 0.5 eV. In five defects' cells, a cutoff of 600 eV or four k-points moved r²SCAN's shifts by at most 0.01 eV, or 2% of their mean size. Between gases, such shifts were within about 5% of those of PySCF with all electrons, though each metal had only two or three gases. No larger cell was tried, and no second code has repeated a film.", "lab_check": "Against hydroxyls' measured O 1s shifts in eight crystalline hydroxides and oxyhydroxides, r²SCAN's were 14% (0.16 eV) off on average, mostly too small, which passes our bar of 25%. LAK's and HSE06's were 12% off. In amorphous InGaZnO₄, ZnGa₂O₄ and ZnAl₂O₄, seven separations of O 1s from a metal's line, less the same in that metal's own oxide, were 92% (0.23 eV) off in r²SCAN, which misses that bar, though the sources themselves scatter by 0.1 to 0.3 eV. The shifts of metal–metal bonds in GaSe and InSe had the right sign and were 33% too small, but are too few for a test. No shift at a vacancy or a hydride was checked.", "series": "XPS shifts: added H atoms in amorphous In–Ga–Zn oxide (In:Ga:Zn = 1:1:4)", "cell": {"name": "cell 3, site 128", "atoms_with_no_defect": "In12 Ga12 Zn48 O84", "side_Å": 12.46, "film's_density_g/cm³": 5.7}, "charge": "−1", "hydrogen_is": "a hydroxyl", "atoms_within_4_Å_of_the_defect_or_described_below,_by_their_numbers_in_this_cell,_xyz_in_Å": "H 156: 0.00 0.00 0.00; O 118: 0.16 0.78 0.58; O 132: 0.14 -1.74 -0.63; Ga 17: 1.96 -1.44 -0.59; Zn 61: 2.00 1.62 0.58; Zn 62: -0.13 0.21 2.63; In 11: -0.93 2.47 -0.20; O 129: 2.53 0.31 -0.72; O 104: -2.44 0.98 -0.37; Zn 39: -0.56 -2.45 1.10; O 128: -1.45 -1.08 2.19; Zn 44: -2.86 0.02 1.34; Zn 56: -2.74 -0.03 -2.12; O 133: 2.64 -2.18 0.96; In 5: -0.88 -2.59 -2.35; O 105: 1.16 3.42 -0.04; Zn 67: -0.16 1.15 -3.42; O 124: -0.52 2.74 -2.31; O 147: -1.33 -0.41 -3.45; O 142: -2.78 -1.88 -1.65; O 125: 1.58 -0.56 3.40; O 114: 1.66 0.38 -3.57; Ga 20: 3.01 0.83 -2.42; In 9: 0.21 2.49 3.47", "about_this_form": ["In r²SCAN this form's highest filled level lies over the conduction edge or within 0.3 eV of it, so in a larger cell the band may take its electrons.", "Its H is bonded as at charge +1, and metals nearby trap the two further electrons. Except in Ga-rich films with no In, such forms nearly always lie over their site's form at +1 in HSE06, even with the Fermi level at the conduction edge."], "atoms": [{"line": "O 1s of atom 118", "is": "a hydroxyl's O", "neighbours_(and_how_many_O_each_metal_has)": "Zn at 2.02 Å (4 O), Zn at 2.14 Å (3 O), In at 2.16 Å (5 O); H at 0.984 Å", "from_the_defect_Å": 0.98, "in_the_perfect_film": "Zn at 2.01 Å (4 O), In at 2.10 Å (5 O), Zn at 2.10 Å (5 O), In at 2.17 Å (5 O)", "moved_from_there_Å": 1.17, "initial-state_shift_in_r²SCAN_eV": 0.71, "of_which_the_change_from_the_perfect_film_eV": 0.93, "shift_with_the_hole_eV": {"r²SCAN": 1.19, "LAK": 1.28, "HSE06": 1.2}}, {"line": "In 3d of atom 9", "is": "a metal with a share of the trapped electrons", "neighbours": "O at 2.07, 2.09 and 2.27 Å; nearest metal Zn at 2.45 Å", "from_the_defect_Å": 4.27, "in_the_perfect_film": "O at 2.00, 2.06, 2.17, 2.17 and 2.29 Å; nearest metal Zn at 2.67 Å", "moved_from_there_Å": 0.53, "s_electrons_gained_in_r²SCAN": 0.2, "initial-state_shift_in_r²SCAN_eV": -0.31, "of_which_the_change_from_the_perfect_film_eV": -0.39, "shift_with_the_hole_eV": {"r²SCAN": -0.75, "LAK": -0.8, "HSE06": -0.84}}, {"line": "Zn 2p of atom 62", "is": "a metal with a share of the trapped electrons", "neighbours": "O at 1.90, 2.03 and 2.14 Å; nearest metal In at 2.45 Å", "from_the_defect_Å": 2.64, "in_the_perfect_film": "O at 1.91, 2.07, 2.10, 2.13 and 2.19 Å; nearest metal In at 2.67 Å", "moved_from_there_Å": 0.69, "s_electrons_gained_in_r²SCAN": 0.11, "initial-state_shift_in_r²SCAN_eV": 0.5, "of_which_the_change_from_the_perfect_film_eV": 0.51, "shift_with_the_hole_eV": {"r²SCAN": -0.01, "LAK": -0.06, "HSE06": -0.09}}], "other_atoms_within_4_Å": {"columns": "the atom (and its neighbours), its distance from the defect in Å, its initial-state shift in r²SCAN, and the change in that from the perfect film, in eV", "rows": ["O 132 (InGaZn) 1.85 0.23 0.26", "Ga 17 (4 O) 2.50 0.09 0.01", "Zn 61 (4 O) 2.64 0.38 -0.10", "In 11 (5 O) 2.64 0.28 0.01", "O 129 (Ga2Zn) 2.65 0.15 -0.38", "O 104 (InZn3) 2.65 0.09 -0.14", "Zn 39 (4 O) 2.74 -0.14 0.13", "O 128 (InZn3) 2.84 -0.26 0.12", "Zn 44 (4 O) 3.16 -0.37 0.15", "Zn 56 (4 O) 3.46 -0.08 -0.02", "O 133 (Ga2Zn) 3.56 0.12 -0.11", "In 5 (6 O) 3.61 0.20 0.13", "O 105 (In2Zn2) 3.61 0.70 0.08", "Zn 67 (4 O) 3.61 0.07 -0.06", "O 124 (In2Zn2) 3.62 0.70 -0.08", "O 147 (In2Zn2) 3.72 0.05 -0.05", "O 142 (In2GaZn) 3.74 -0.20 0.08", "O 125 (GaZn3) 3.79 0.17 -0.02", "O 114 (Ga2Zn2) 3.95 0.02 -0.08", "Ga 20 (4 O) 3.95 -0.21 -0.10"]}, "initial-state_shifts_in_r²SCAN_of_the_cell's_83_O_other_than_a_hydroxyl's": {"mean_change_from_the_perfect_film_of_the_11_within_4_Å_eV": -0.03, "greatest_eV": {"here": 0.7, "at_the_same_sites_in_the_perfect_film": 0.78}, "number_over_+0.8_eV": {"here": 0, "at_the_same_sites_in_the_perfect_film": 0}}, "rough_addition_to_the_shifts_beside_the_defect_if_it_were_alone,_with_no_background_or_free_carriers,_as_a_point_charge_in_the_film's_calculated_static_permittivity_eV": -0.23, "mean_seconds_for_one_hole_on_16_vCPUs,_with_the_last_two_starting_from_r²SCAN's_orbitals": {"the start in PBEsol": 269, "r²SCAN": 412, "LAK": 433, "HSE06": 2652}, "run_times": ["r²SCAN ground state, with core levels and field gradients, in VASP, 2 runs (156 to 157 atoms): 456 to 878 s each on 16 vCPUs (AMD EPYC).", "single points with a core hole in r²SCAN, then LAK, then HSE06, in VASP, 3 runs (157 atoms): 2,885 to 4,251 s each on 16 vCPUs (AMD EPYC, Intel Xeon).", "LAK ground state, with core levels and field gradients, in VASP (157 atoms): 792 s on 16 vCPUs (Intel Xeon).", "HSE06 ground state, with core levels and field gradients, in VASP (157 atoms): 3,056 s on 16 vCPUs (AMD EPYC)."]}